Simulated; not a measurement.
{"material": "amorphous Al₅₂Si₃₅Ta₁₃ oxide", "nominal_atomic_percent": {"Al": 18.54, "O": 64.35, "Si": 12.48, "Ta": 4.63}, "how_its_cells_were_made": "The learned potential PET-MAD-S 1.6 cooled 6 melts of about 100 atoms (starting temperature 3500 to 4500 K) at 77 to 99 K/ps, with its pressure corrected to DFT's, to 45% of their starting temperature, and then to 300 K in a few ps. VASP, in r²SCAN+rVV10 without spin, then relaxed each glass's atoms and volume at 0 K. Springs kept the hot anions from pairing. So fast a quench leaves more disorder than a real glass has, and the composition may really crystallise or unmix.", "cell": "Number 2 of 6. One cell's values scatter about the glass's.", "atoms_in_the_cell": {"Al": 18, "O": 63, "Si": 13, "Ta": 4}, "structure": {"method": "A learned potential's quench, last relaxed in r²SCAN+rVV10 by our DFT code.", "cubic_cell_side_angstrom": 10.967, "positions_angstrom": {"Al": [[4.63, 3.81, 5.12], [2.66, 3.7, 6.86], [9.28, 4.97, 1.68], [0.69, 9.63, 3.04], [7.72, 8.15, 5.91], [7.58, 6.84, 8.24], [5.36, 9.02, 7.95], [5.4, 5.11, 0.44], [6.82, 10.92, 2.35], [9.72, 5.02, 9.39], [5.05, 6.28, 6.21], [8.48, 8.73, 2.93], [4.1, 3.47, 2.02], [4.46, 0.74, 0.32], [9.32, 5.97, 4.1], [1.08, 3.3, 9.71], [9.24, 2.42, 10.72], [6.33, 5.48, 3.15]], "O": [[4.09, 8.85, 3.82], [2.7, 9.58, 6.01], [7.12, 0.99, 6.16], [9.8, 0.76, 10.92], [4.4, 0.24, 4.75], [1.55, 3.63, 5.51], [8.58, 7.71, 1.49], [4.64, 8.66, 9.5], [8.46, 10.28, 1.77], [9.99, 9.74, 3.75], [2.96, 10.69, 10.86], [3.27, 6.38, 9.92], [1.27, 1.81, 10.62], [0.25, 10.08, 1.26], [1.91, 5.54, 3.57], [2.02, 10.52, 3.63], [3.8, 2.05, 1.24], [0.88, 10.53, 8.77], [0.92, 7.96, 3.3], [2.03, 3.38, 8.35], [0.09, 10.39, 6.13], [5.97, 7.78, 5.3], [10.49, 5.85, 2.64], [9.71, 3.28, 1.35], [3.79, 4.98, 6.29], [5.22, 1.38, 9.82], [5.58, 10.82, 1.25], [8.08, 5.27, 2.96], [5.63, 5.25, 4.74], [6.87, 8.32, 7.56], [6.42, 2.96, 8.02], [5.7, 4.28, 2.02], [4.29, 7.44, 7.43], [8.77, 7.0, 6.89], [6.58, 6.33, 0.3], [10.71, 5.79, 8.2], [3.47, 3.57, 3.7], [8.49, 7.52, 4.28], [2.12, 8.3, 8.59], [8.47, 9.68, 5.85], [9.39, 3.27, 3.9], [5.01, 10.61, 7.35], [10.37, 1.1, 2.52], [9.41, 1.07, 5.11], [7.96, 3.8, 6.1], [6.36, 5.68, 7.31], [8.16, 4.99, 8.6], [1.69, 6.74, 1.17], [8.26, 7.56, 9.68], [3.63, 4.96, 0.99], [5.42, 4.04, 10.1], [6.78, 9.39, 3.37], [3.95, 2.51, 6.41], [7.41, 1.35, 3.2], [1.24, 4.71, 10.71], [10.23, 3.35, 9.62], [10.38, 5.69, 5.42], [0.32, 7.82, 6.68], [9.14, 5.61, 0.06], [5.72, 7.05, 2.75], [7.58, 2.55, 10.41], [0.92, 3.19, 2.95], [5.89, 2.62, 4.85]], "Si": [[10.34, 6.5, 6.81], [3.27, 10.06, 4.52], [2.42, 5.69, 0.16], [9.83, 0.06, 1.4], [5.59, 8.27, 3.75], [6.13, 2.68, 9.66], [8.05, 6.97, 0.17], [10.37, 2.67, 2.79], [9.69, 10.47, 5.26], [7.22, 4.25, 7.45], [1.87, 3.98, 4.01], [3.55, 7.63, 8.92], [1.05, 6.54, 2.65]], "Ta": [[1.23, 0.02, 10.55], [5.25, 1.1, 6.22], [7.88, 2.21, 4.83], [1.26, 9.34, 7.2]]}}, "density": {"method": "The volume that VASP's r²SCAN+rVV10 gave after the learned potential's quench.", "known_error": "It was 4% from the measured density (root mean square) in 45 oxide glasses and dense films.", "g_per_cm3": 3.25}, "thermal_conductivity": {"method": "Calculated by the harmonic theory of Allen and Feldman, in r²SCAN+rVV10 without spin, by our plane-wave PAW DFT code. That relaxed the cell's atoms again at its volume, to 0.003 eV/Å, and found its force constants by perturbation theory, at 500 eV and Γ. They were interpolated to 4×4×4 wavevectors, with the long-ranged forces of the Born charges. A mode's diffusivity sums its couplings to the others by the heat flux, and we gave that sum's delta function a Gaussian's standard deviation of 1.5 meV, which is four spacings of the lower half of the modes. The modes have Bose–Einstein statistics, and the structure is frozen at every temperature. Anharmonicity, the long free paths of sound waves, any electrons' heat and a film's interfaces are left out.", "known_error": "It usually reads low, and it failed its check on films. For about 55 bulk oxide glasses at room temperature, it gave a median 0.8 of the measured value, and 0.65 to 1.1 for eight in ten. About a quarter of those were measured as diffusivities, which we multiplied by our own heat capacities. For 19 oxide and nitride films the median was 0.8 too, but that range was 0.5 to 1.6, and it predicted the changes between one laboratory's films no better than assuming none. In–Zn and In–Ga–Zn oxides read 0.45 to 0.75, and no oxide of Hf or Zr could be checked. Other temperatures are nearly unchecked, and the cold values can be much lower still, as Si₃N₄'s was at 100 K.", "at_300_k_w_per_m_k": 0.841, "along_x_y_and_z_at_300_k_w_per_m_k": [0.871, 0.822, 0.829], "by_temperature_w_per_m_k": {"100 K": 0.387, "150 K": 0.559, "200 K": 0.683, "250 K": 0.773, "300 K": 0.841, "400 K": 0.932, "500 K": 0.987, "600 K": 1.02}}, "dielectric_response": {"method": "Perturbation theory in r²SCAN+rVV10 by our DFT code, on a shifted 2×2×2 mesh, with the ions' part from the harmonic modes at Γ. One soft mode can dominate that part in a cell.", "known_error": "These weren't themselves checked against measurements. In 356 oxide cells both constants were a median 2% above those of a method in VASP, whose static constant erred by about 25% against measured oxides. That one was 1.6 to 1.8 times too high for five of nine films with much La or Zr, and only 0.4 to 0.6 of the four highest measured constants, those of Nb₂O₅, SrTa₂O₆, LaLuO₃ and a bismuth borate.", "electronic_dielectric_constant": 2.59, "static_dielectric_constant": 5.97, "mean_born_charges_e": {"Al": 2.76, "O": -1.78, "Si": 3.28, "Ta": 4.92}}, "run_times": ["r²SCAN+rVV10 relaxation, perturbation theory with a field and Allen–Feldman sums in our DFT code (98 atoms): 512 s on 16 vCPUs (AMD EPYC)."]}